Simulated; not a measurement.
{"formula": "La2PtSn2", "space_group": "C2/m", "property": "relaxed structure and formation energy", "method": {"name": "r²SCAN", "program": "dft", "known_error": "On alloys and other crystals with few anions or none in our tests, it missed measured formation enthalpies by 0.05 eV per atom and volumes by 1.5% on average. Its competing phases and elements may have used any of our builds. Put on one zero, their energies agreed within 0.13 meV per atom in nine of ten, but about one magnetic run in fifty ended in another state."}, "notes": ["A learned potential took the relaxation's first steps, and DFT finished it. No distortion of lower symmetry was looked for, except any that an order of spins or orbitals brings, so the crystal may be unstable against one.", "The values with spin–orbit coupling rest on a further run, with no atom moved. All the others leave it out.", "The hull is built from a list of measured and predicted phases of these elements, in the same method. Most of those were relaxed by a learned potential and then loosely by DFT, which in a few left the potential's cell as it was.", "In our tests the cohesive energies of 22 transition metals missed by 0.4 eV per atom on average, and a compound carries its elements' errors in proportion.", "The states at the Fermi level are averaged over about 0.1 eV.", "A label such as La1 counts that element's sites, in the structure's order.", "The formation energy is relative to double hcp La, fcc Pt and grey Sn.", "Our list of phases has no other structure of this formula, so none was compared.", "r²SCAN puts grey tin, the reference for Sn, about 0.1 eV per atom too far below white tin, the metal (against the real difference in Mehl et al., arXiv:2010.07168). So a metal's formation energy can be about 0.1 eV too high for each Sn atom, as our fit to measured intermetallics also finds, with a wide scatter. That changes its energy above the hull only where elemental Sn is a competing phase."], "values": {"formation_energy_eV_per_atom": -1.047, "energy_above_hull_meV_per_atom": 16, "cohesive_energy_eV_per_atom": 5.06, "band_gap_eV": 0.0, "states_at_fermi_level_per_eV_per_atom": 0.63, "unenhanced_sommerfeld_coefficient_mJ_per_K2_per_mol_of_atoms": 1.48, "density_g_per_cm3": 8.58, "volume_Å3_per_atom": 27.51, "magnetic_order": "none", "list_of_orders": [{"order": "parallel spins", "energy_meV_per_magnetic_atom": -1.6}, {"order": "no moments", "energy_meV_per_magnetic_atom": 0}], "formation_energy_with_spin_orbit_eV_per_atom": -1.041, "band_gap_with_spin_orbit_eV": 0.0, "states_at_fermi_level_with_spin_orbit_per_eV_per_atom": 0.63, "dimensions_of_bonding": 3, "is_polar": false, "nearest_neighbours_Å": {"Pt–Sn": 2.74, "La–Pt": 3.18}, "neighbours": {"La1": "4 Pt (1 at 3.18, 2 at 3.46 and 1 at 3.64 Å), 7 Sn at 3.27 to 3.64 Å and 4 La (1 at 3.86, 1 at 3.95 and 2 at 4.03 Å)", "La2": "2 Pt at 3.23 Å, 6 Sn at 3.33 to 3.47 Å and 4 La (1 at 3.86, 1 at 3.95 and 2 at 4.03 Å)", "Pt": "4 Sn (2 at 2.74, 1 at 2.77 and 1 at 3.01 Å) and 6 La at 3.18 to 3.64 Å", "Sn1": "3 Pt (2 at 2.74 and 1 at 3.01 Å), 1 Sn at 3.16 Å and 6 La at 3.27 to 3.64 Å", "Sn2": "1 Pt at 2.77 Å, 1 Sn at 2.97 Å (Pt–Sn–Sn 106°) and 7 La at 3.33 to 3.47 Å"}, "lowest_mixture_of_other_formulas": [{"formula": "LaPtSn", "space_group": "P-62m", "share_of_atoms": 0.6, "formation_energy_eV_per_atom": -1.159, "structure_is_from": "the Materials Project"}, {"formula": "LaSn", "space_group": "Cmcm", "share_of_atoms": 0.4, "formation_energy_eV_per_atom": -0.919, "structure_is_from": "the Materials Project"}], "energy_above_that_mixture_meV_per_atom": 16}, "structure": {"cell": {"a": 11.441, "b": 4.705, "c": 11.573, "beta": 117.97}, "sites": [["La", "4i", 0.0073, 0, 0.3326], ["La", "4i", 0.191, 0, 0.1256], ["Pt", "4i", 0.2714, 0, 0.6685], ["Sn", "4i", 0.3457, 0, 0.4513], ["Sn", "4i", 0.4785, 0, 0.1169]], "relaxed_in": "r²SCAN", "before_relaxation": {"source": "a calculated one from the Alexandria database", "space_group": "C2/m", "cell": {"a": 11.426, "b": 4.708, "c": 11.563, "beta": 117.66}, "sites": [["La", "4i", 0.0046, 0, 0.3311], ["La", "4i", 0.189, 0, 0.1251], ["Pt", "4i", 0.2745, 0, 0.6699], ["Sn", "4i", 0.3458, 0, 0.4511], ["Sn", "4i", 0.4747, 0, 0.1157]]}}, "notes_on_the_results": {"notes": ["The relaxed crystal is itself among the listed phases, one from Alexandria.", "This is the lowest state found from eight collinear starts. The list's distances and energies, per magnetic atom, are from rougher runs with fewer k-points, on the structure relaxed from parallel spins. The differences below zero are too small for those runs to tell, and the lowest had no final run. The atoms that count as magnetic here are half of the La."]}, "run_times": {"relaxation_and_ground_state": ["The learned potential PET-MAD, first guess at the structure, which DFT may not use (10 atoms): 14 s on 4 vCPUs (Intel Xeon).", "r²SCAN single point, 4 runs (10 atoms): from 15 s (128 k-points, light settings) to 31 s (40 k-points, spin-polarised) on 4 vCPUs (AMD EPYC), summing to 80 s.", "r²SCAN single point, 9 runs: from 12 s (10 atoms, 128 k-points, spin-polarised, light settings) to 79 s (20 atoms, 81 k-points, spin-polarised, light settings) on 16 vCPUs (AMD EPYC), summing to 4.2 min.", "r²SCAN relaxation (10 atoms, 192 k-points, 6 steps): 25 s on 16 vCPUs (AMD EPYC).", "r²SCAN single point with band energies (10 atoms, 196 k-points, bands at 278 k-points): 39 s on 16 vCPUs (AMD EPYC).", "r²SCAN single point with density of states (10 atoms, 100 k-points, 800-point k-mesh for the density of states): 20 s on 16 vCPUs (AMD EPYC).", "r²SCAN+SOC single point with density of states (10 atoms, 100 k-points, 800-point k-mesh for the density of states): 66 s on 16 vCPUs (AMD EPYC).", "Together these used 1.9 vCPU-hours."]}}